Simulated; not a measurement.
{"formula": "CaB5O7F3", "space_group": "Cmc2_1", "property": "piezoelectric response", "method": {"name": "r²SCAN, from the Berry phases and stresses of strained cells, the Born charges and the vibrations at Γ, at 0 K", "program": "dft", "known_error": "In our tests of r²SCAN on three crystals like wurtzite, d₃₃ was 2 to 20% from the measured one, and a soft crystal's coefficients, or those whose electrons' and atoms' parts largely cancel, can be much further off."}, "notes": ["The coefficients are the independent ones of one domain, in Voigt's notation, with x along a and y in the plane of a and b. e is for a held strain, and d for a free crystal. Both change sign in the inverted crystal.", "The remaining notes are on the crystal's structure and ground state.", "The gap in r²SCAN is typically 20 to 30% too narrow, by our tests."], "caution": "Some of these results are doubtful; see the notes after them.", "structure": {"cell": {"a": 9.895, "b": 8.38, "c": 7.947}, "sites": [["Ca", "4a", 0, 0.2393, 0], ["B", "4a", 0, 0.1726, 0.3772], ["B", "8b", 0.1338, 0.3618, 0.5769], ["B", "8b", 0.2362, 0.2328, 0.3245], ["O", "4a", 0, 0.3119, 0.4978], ["O", "8b", 0.1158, 0.1748, 0.2691], ["O", "8b", 0.1441, 0.2936, 0.7436], ["O", "8b", 0.2449, 0.3172, 0.4703], ["F", "4a", 0, 0.0317, 0.4782], ["F", "8b", 0.1304, 0.4685, 0.0884]], "relaxed_in": "r²SCAN", "starting_structure": "a calculated one from the Open Quantum Materials Database"}, "values": {"largest_longitudinal_e_C_per_m2": 0.39, "largest_longitudinal_d_pC_per_N": 5.1, "largest_shear_d_pC_per_N": 4.4, "size_of_hydrostatic_d_pC_per_N": 5.4, "largest_longitudinal_g_mV_m_per_N": 99.4, "largest_thickness_coupling_k2_percent": 4.0, "largest_shear_thickness_coupling_k2_percent": 3.1, "largest_clamped_film_e31f_C_per_m2": 0.19, "largest_harvesting_figure_GPa": 0.67, "e_C_per_m2": {"e15": 0.1, "e24": -0.02, "e31": -0.07, "e32": 0.19, "e33": 0.4}, "d_pC_per_N": {"d15": 1.1, "d24": -0.8, "d31": -0.8, "d32": 1.1, "d33": 5.1}, "elastic_constants_GPa": {"C11": 196, "C12": 9.3, "C13": 16.4, "C22": 107, "C23": 16.2, "C33": 76.5, "C44": 22.8, "C55": 95.1, "C66": 16.2}}, "ground_state": {"method": "r²SCAN", "program": "dft", "energy_above_hull_meV_per_atom": 0, "magnetic_order": "none"}, "notes_on_the_results": {"notes": ["The longitudinal e is largest in size along c, at +0.39 C/m². Of that, −0.27 comes from the electrons with the atoms held, and +0.66 from the atoms' shifts, to which the vibration at 191 cm⁻¹ (81% Ca, by kinetic energy) gives +0.39.", "A plate's most nearly longitudinal thickness vibration has a coupling k² of up to 4.0%, with the plate's normal along c. Along it, the static permittivity with the cell held is 5.5, and the stiffness against stretching is 77 GPa. A shear thickness vibration's k² is up to 3.1%, with the normal along (x, y, z) = (0.20, 0.00, 0.98). Its motion is along (x, y, z) = (−0.55, 0.00, 0.83), with an e of 0.32 C/m² in size and a stiffness at zero field of 63.5 GPa. The static permittivity along that normal is 5.6.", "In a film that its substrate holds in the plane, the transverse coefficient e₃₁,f, which is the charge on its faces for a stretch in the plane, is up to 0.19 C/m² in size, with the film's normal along (x, y, z) = (0.75, 0.00, 0.66). With that normal, e₃₁,f is +0.19 C/m² for a stretch along (x, y, z) = (−0.66, 0.00, 0.75), against +0.10 for one across that. Of the +0.19, −0.30 comes from the electrons with the atoms held, and +0.49 from the atoms' shifts. The harvesting figure e₃₁,f²/ε is up to 0.67 GPa, with the normal along (x, y, z) = (0.75, 0.00, 0.66), where the film's relative permittivity is 5.9.", "In size, the largest longitudinal d is 5.1 pC/N, along c. The largest voltage coefficient g of a plate with electrodes on its faces, which is d over the free crystal's permittivity, both along its normal, is 99.4 mV m/N, along c. The largest shear coefficient of any cut is 4.4 pC/N in size, with the field along (x, y, z) = (0.61, 0.00, 0.79), and the shear in a plane that contains the field. The hydrostatic coefficient, which is the polarisation that an equal pressure on all sides gives, is 5.4 pC/N in size. For a field along the polar axis, in whichever sense gives the larger result, the least of the three principal strain coefficients is −0.8 pC/N. That is no further from zero than its error of 0.8 pC/N, so its sign isn't settled.", "The lowest vibration at Γ, at 15 cm⁻¹, is too near zero to tell whether the crystal would distort."]}, "run_times": {"this_property": ["r²SCAN DFPT Γ-point phonons, permittivity and Born charges with their ground state (32 atoms, 32 k-points, further k-points of its own for the field's response): 63 s on 16 vCPUs (AMD EPYC).", "r²SCAN single point with Berry-phase polarisation (32 atoms, 4×4×4 k-mesh): 30 s on 4 vCPUs (AMD EPYC).", "r²SCAN single point with Berry-phase polarisation, 6 runs (32 atoms, 4×4×4 k-mesh): 10 to 15 s each on 16 vCPUs (AMD EPYC), summing to 73 s.", "Together these used 38 vCPU-minutes."]}}